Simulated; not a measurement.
{"formula": "Y(SeO3)F", "space_group": "P2_1/c", "property": "lattice thermal conductivity", "of": {"temperature_K": 600}, "method": {"name": "the phonons' Boltzmann equation with three-phonon, four-phonon and isotope scattering, and wave-like tunnelling between branches, on forces from r²SCAN", "program": "The DFT code, phono3py 4.13 and FourPhonon 1.3, with our own scripts for the force constants", "known_error": "In our test of r²SCAN near 300 K on 7 crystals with such strongly damped phonons, it was typically a factor of 1.4 from the measured value, and mostly too low."}, "notes": ["The crystal is taken as perfectly ordered, and any mixing of its elements on one kind of site, as in a solid solution, would usually lower the conductivity, and greatly if their masses differ widely.", "The conductivity is a mean over directions, for the perfect lattice as it is at 0 K, whether or not that survives to this temperature.", "The force constants were fitted to the forces in 70 randomly displaced supercells, with Born charges found by perturbation theory with r²SCAN.", "The strongest bonds set the cubic forces' share, which says little of a loosely held atom.", "The carriers' medians are weighted by the heat that each mode carries, and that of the free path needn't be the product of the other two. These medians follow whichever modes still carry the heat, so more scattering can raise them.", "Branches are counted from the lowest at each wavevector.", "The phonons' mesh has 245 wavevectors, and a listed mode's share of the heat is that of all its equivalent wavevectors together. The modes nearest Γ also stand for the longer waves that the mesh misses, so their shares, and those of the lowest frequencies, depend on the mesh.", "Tunnelling between branches is in the conductivity, and is left out of the shares of the heat and of the medians.", "The grains' walls are taken to scatter every phonon. The values by axis within one grain have the bulk crystal's tunnelling.", "An element's sites are numbered in the order in which the structure lists them.", "Wavevectors q are in the reciprocal axes of the conventional cell.", "The remaining notes are on the crystal's structure and ground state.", "The gap in r²SCAN is typically 20 to 30% too narrow, by our tests."], "caution": "Some of these results are doubtful; see the notes after them.", "structure": {"cell": {"a": 6.589, "b": 6.911, "c": 7.193, "beta": 98.97}, "sites": [["Y", "4e", 0.1407, 0.1399, 0.324], ["Se", "4e", 0.3522, 0.6181, 0.2893], ["O", "4e", 0.1761, 0.032, 0.6495], ["O", "4e", 0.1781, 0.6957, 0.7804], ["O", "4e", 0.488, 0.1848, 0.3602], ["F", "4e", 0.166, 0.1167, 0.0241]], "relaxed_in": "r²SCAN", "starting_structure": "a calculated one from the Materials Project"}, "values": {"conductivity_W_per_m_K": 1.7, "conductivity_by_axis_W_per_m_K": {"a": 2.0, "b": 1.6, "c": 1.6}, "principal_conductivities_W_per_m_K": [1.4, 1.6, 2.1], "isotopically_pure_conductivity_W_per_m_K": 1.7, "conductivity_in_100_nm_grains_W_per_m_K": 1.5, "conductivity_by_axis_within_one_100_nm_grain_W_per_m_K": {"a": 1.8, "b": 1.5, "c": 1.4}, "frequency_below_which_heat_is_carried_in_100_nm_grains_cm-1": {"50%": 61, "90%": 325}, "percent_of_heat_by_the_lowest_three_branches_in_100_nm_grains": 65, "lattice_thermal_diffusivity_mm2_per_s": 0.6, "isochoric_heat_capacity_MJ_per_m3_K": 2.86, "heat_carriers": {"median_free_path_nm": 9.0, "median_speed_km_per_s": 2.6, "median_lifetime_ps": 2.8, "percent_of_heat_capacity_that_carries_half_the_heat": 0.69}, "frequency_below_which_heat_is_carried_cm-1": {"50%": 57, "90%": 243}, "percent_of_heat_by_frequency_cm-1": {"0 to 50": 39, "50 to 100": 37, "100 to 150": 8, "150 to 200": 4, "200 to 250": 2, "250 to 300": 1, "300 to 350": 1, "350 to 400": 1, "400 to 450": 1, "450 to 500": 1, "over 500": 5}, "percent_of_heat_by_branch": {"1": 28, "2": 22, "3": 20, "4": 3, "5": 2, "6": 2, "7 to 72": 23}, "modes_that_carry_the_most_heat": [{"branch": 3, "at": "q = (1/7, 0, 0)", "equivalent_wavevectors": 2, "frequency_cm-1": 46, "speed_km_per_s": 5.9, "lifetime_ps": 6.9, "percent_of_heat": 3.5}, {"branch": 3, "at": "q = (1/7, 1/7, 0)", "equivalent_wavevectors": 4, "frequency_cm-1": 53, "speed_km_per_s": 5.2, "lifetime_ps": 5.0, "percent_of_heat": 3.4}, {"branch": 1, "at": "q = (0, 1/7, 0)", "equivalent_wavevectors": 2, "frequency_cm-1": 19, "speed_km_per_s": 2.8, "lifetime_ps": 30, "percent_of_heat": 3.0}, {"branch": 2, "at": "q = (1/7, 0, 0)", "equivalent_wavevectors": 2, "frequency_cm-1": 22, "speed_km_per_s": 2.8, "lifetime_ps": 22, "percent_of_heat": 2.5}, {"branch": 1, "at": "q = (0, 1/7, 1/5)", "equivalent_wavevectors": 4, "frequency_cm-1": 29, "speed_km_per_s": 2.5, "lifetime_ps": 12, "percent_of_heat": 2.3}, {"branch": 1, "at": "q = (0, 0, 1/5)", "equivalent_wavevectors": 2, "frequency_cm-1": 23, "speed_km_per_s": 2.3, "lifetime_ps": 22, "percent_of_heat": 2.3}, {"branch": 1, "at": "q = (1/7, 0, 0)", "equivalent_wavevectors": 2, "frequency_cm-1": 18, "speed_km_per_s": 2.4, "lifetime_ps": 27, "percent_of_heat": 2.3}, {"branch": 3, "at": "q = (1/7, 0, −1/5)", "equivalent_wavevectors": 2, "frequency_cm-1": 58, "speed_km_per_s": 5.0, "lifetime_ps": 4.9, "percent_of_heat": 2.0}], "heat_capacity_weighted_anharmonic_linewidth_percent_of_frequency": 5.0, "cubic_forces_at_classical_thermal_displacements_percent_of_harmonic": 21, "four_phonon_percent_of_heat_carrying_phonons_scattering": 13, "tunnelling_percent_of_conductivity": 29}, "ground_state": {"method": "r²SCAN", "program": "dft", "energy_above_hull_meV_per_atom": 3, "magnetic_order": "none"}, "notes_on_the_results": {"notes": ["The direction of the lowest principal value lies 17° from the normal to a and b.", "The conductivity would be 11% higher without four-phonon scattering, and unchanged in the relaxation-time approximation.", "Our own correction for the longest sound waves, which phono3py's mesh samples poorly, gives 11% of the conductivity.", "Tunnelling isn't calculated again for the mean values without four-phonon scattering, with one isotope of each element and in grains, but is held at 0.50 W/(m K).", "By the fitted force constants, the lowest optical mode at Γ is 68 cm⁻¹, moving the atoms mostly along a, with 43% of its kinetic energy on Se, 36% on Y and 18% on O; and the lowest mode of the waves that double the cell, at q = (1/2, 0, 0), is 49 cm⁻¹, moving the atoms mostly along b, with 44% of its kinetic energy on Y, 25% on Se, 17% on O (11% on O2) and 14% on F.", "At 600 K its phonons are strongly damped. Heat then also shifts their frequencies, which is left out, and can change the value by a third or more.", "A separate calculation of its harmonic spectrum, by frozen waves, found no imaginary mode at its own wavevectors."]}, "run_times": {"this_property": ["Drawing of randomly displaced supercells: 2 s on 4 vCPUs (AMD EPYC).", "r²SCAN single point, 74 runs: from 9 s (72 atoms, 4 k-points) to 40 s (120 atoms, 2×2×2 k-mesh) on 16 vCPUs (AMD EPYC), summing to 22 min.", "r²SCAN DFPT permittivity and Born charges with their ground state (24 atoms, 36 k-points, further k-points of its own for the field's response): 17 s on 16 vCPUs (AMD EPYC).", "phono3py and FourPhonon, phonon Boltzmann transport with three-phonon scattering and randomly sampled four-phonon processes, after a fit of force constants to given forces (24 atoms, 245 three-phonon q-points): 6.5 min on 16 vCPUs (Intel Xeon).", "Together these used 7.8 vCPU-hours."]}}